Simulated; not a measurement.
{"formula": "CuCo5Se8", "space_group": "F-43m", "property": "magnetocrystalline anisotropy and orbital moments", "method": {"name": "r²SCAN with spin–orbit coupling, by second variation with a local stand-in for r²SCAN's exchange–correlation kernel in the spins' response", "program": "dft", "known_error": "We haven't tested its orbital moments against measurements."}, "notes": ["Orbital moments are means over a site's atoms, within atomic spheres, in second variation, and positive where parallel to the atom's spin.", "The finest k-mesh has 216 points, with 140 empty bands and a smearing of 0.1 eV.", "An element's sites are numbered as they come in the structure.", "The remaining notes are on the crystal's structure and ground state.", "Without a U, r²SCAN can turn an insulating sulfide or selenide with moments into a metal, as r²SCAN did GaV₄S₈ in our tests, though most such metals had no gap in HSE06 either.", "r²SCAN can give a metal moments that are too large, or that the real one lacks, and can choose the wrong order."], "caution": "The crystal's structure or ground state is in some doubt; see the notes after the results.", "structure": {"cell": {"a": 9.963}, "sites": [["Cu", "4a", 0, 0, 0], ["Co", "4c", 0.25, 0.25, 0.25], ["Co", "16e", 0.6259, 0.6259, 0.6259], ["Se", "16e", 0.3861, 0.3861, 0.3861], ["Se", "16e", 0.8627, 0.8627, 0.8627]], "relaxed_in": "r²SCAN", "starting_structure": "a calculated one, made by putting other elements into a structure from the Materials Project or the Crystallography Open Database and relaxing it with the learned potential PET-OMat"}, "values": {"anisotropy_constant_MJ_per_m3": null, "spin_magnetisation_T": 0.1, "orbital_moments_μB": {"spins along a": {"Co1": 0.108, "Se1": 0.005, "Se2": 0.003}}}, "ground_state": {"method": "r²SCAN", "program": "dft", "energy_above_hull_meV_per_atom": 0, "magnetic_order": "ferromagnetic"}, "notes_on_the_results": {"notes": ["Spin–orbit coupling is added to the collinear state by second variation. In r²SCAN the spin moments within atomic spheres are Cu −0.04, Co1 1.96, Co2 0.06 μB.", "The crystal and its order are cubic, so to second order in the coupling no direction is favoured. The fourth-order constant that is left isn't calculated. In a metal it is usually some hundredths of a MJ/m³, but can be much more where an atom has a large orbital moment.", "The remaining notes are on the crystal's structure and ground state.", "The Co ions lie on a symmetry axis and, by a rough count from the net moment, may have their d level partly filled. Uniform strains that split it led to no clearly lower state, but no run started from a Jahn–Teller distortion that alternates from ion to ion. So r²SCAN could have missed a gap that needs such a distortion, or an order of the orbitals or charges."]}, "run_times": {"this_property": ["r²SCAN single point with force-theorem magnetic anisotropy (14 atoms, 6×6×6 k-mesh, spin-polarised): 95 s on 16 vCPUs (Intel Xeon)."]}}